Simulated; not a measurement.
{"formula": "Sr3Pd8Bi", "space_group": "R3m", "property": "relaxed structure and formation energy", "method": {"name": "r²SCAN", "program": "dft", "known_error": "On alloys and other crystals with few anions or none in our tests, it missed measured formation enthalpies by 0.05 eV per atom and volumes by 1.5% on average. Its competing phases and elements may have used any of our builds. Put on one zero, their energies agreed within 0.13 meV per atom in nine of ten, but about one magnetic run in fifty ended in another state."}, "notes": ["A learned potential took the relaxation's first steps, and DFT finished it. No distortion of lower symmetry was looked for, except any that an order of spins or orbitals brings, so the crystal may be unstable against one.", "The values with spin–orbit coupling rest on a further run, with no atom moved. All the others leave it out.", "The hull is built from a list of measured and predicted phases of these elements, in the same method. Most of those were relaxed by a learned potential and then loosely by DFT, which in a few left the potential's cell as it was.", "In our tests the cohesive energies of 22 transition metals missed by 0.4 eV per atom on average, and a compound carries its elements' errors in proportion.", "Without spin–orbit coupling, which lowers free atoms of Tl, Pb, Bi and Po, the cohesive energy is too high.", "The states at the Fermi level are averaged over about 0.1 eV.", "A label such as Sr1 counts that element's sites, in the structure's order.", "The formation energy is relative to fcc Sr (ferromagnetic in r²SCAN, unlike the real metal; the moments lower that metal by about 8 meV per Sr atom), fcc Pd (ferromagnetic in r²SCAN, unlike the real metal; the moments lower that metal by about 10 meV per Pd atom) and rhombohedral Bi.", "Our list of phases has no other structure of this formula, so none was compared."], "values": {"formation_energy_eV_per_atom": -0.532, "energy_above_hull_meV_per_atom": 55, "cohesive_energy_eV_per_atom": 3.9, "band_gap_eV": 0.0, "states_at_fermi_level_per_eV_per_atom": 0.61, "unenhanced_sommerfeld_coefficient_mJ_per_K2_per_mol_of_atoms": 1.43, "density_g_per_cm3": 9.14, "volume_Å3_per_atom": 20.02, "magnetic_order": "none", "formation_energy_with_spin_orbit_eV_per_atom": -0.523, "band_gap_with_spin_orbit_eV": 0.0, "states_at_fermi_level_with_spin_orbit_per_eV_per_atom": 0.6, "dimensions_of_bonding": 3, "is_polar": true, "nearest_neighbours_Å": {"Pd–Pd": 2.73, "Pd–Bi": 2.92, "Sr–Pd": 3.13}, "neighbours": {"Sr1": "12 Pd (3 at 3.15, 3 at 3.25 and 6 at 3.30 Å), 3 Bi at 3.28 Å and 1 Sr at 3.46 Å", "Sr2": "12 Pd (3 at 3.22 and 9 at 3.26 Å) and 4 Sr (1 at 3.46 and 3 at 3.49 Å)", "Sr3": "12 Pd (6 at 3.13, 3 at 3.32 and 3 at 3.44 Å), 1 Bi at 3.48 Å and 3 Sr at 3.49 Å", "Pd1": "6 Pd (3 at 2.73 and 3 at 2.78 Å), 3 Bi at 3.22 Å and 3 Sr at 3.25 Å [icosahedron]", "Pd2": "6 Pd (3 at 2.75 and 3 at 2.76 Å) and 6 Sr (3 at 3.26 and 3 at 3.32 Å) [icosahedron]", "Pd3": "6 Pd at 2.75 to 2.80 Å, 1 Bi at 2.92 Å and 5 Sr (2 at 3.26, 2 at 3.30 and 1 at 3.44 Å) [icosahedron]", "Pd4": "6 Pd at 2.73 to 2.79 Å, 4 Sr (2 at 3.13, 1 at 3.15 and 1 at 3.22 Å) and 2 Bi at 3.46 Å [icosahedron]", "Bi": "12 Pd (3 at 2.92, 3 at 3.22 and 6 at 3.46 Å) and 4 Sr (3 at 3.28 and 1 at 3.48 Å)"}, "lowest_mixture_of_other_formulas": [{"formula": "SrPd3", "space_group": "R-3m", "share_of_atoms": 0.667, "formation_energy_eV_per_atom": -0.54, "structure_is_from": "Alexandria"}, {"formula": "SrPd2Bi", "space_group": "Pna2_1", "share_of_atoms": 0.333, "formation_energy_eV_per_atom": -0.682, "structure_is_by_analogy": true}], "energy_above_that_mixture_meV_per_atom": 55}, "structure": {"cell": {"a": 5.565, "c": 26.872}, "sites": [["Sr", "3a", 0, 0, 0], ["Sr", "3a", 0, 0, 0.1288], ["Sr", "3a", 0, 0, 0.5126], ["Pd", "3a", 0, 0, 0.3145], ["Pd", "3a", 0, 0, 0.8154], ["Pd", "9b", 0.1655, 0.8345, 0.3992], ["Pd", "9b", 0.166, 0.834, 0.8991], ["Bi", "3a", 0, 0, 0.6421]], "relaxed_in": "r²SCAN", "before_relaxation": {"source": "a calculated one from the Alexandria database", "space_group": "R3m", "cell": {"a": 5.611, "c": 27.111}, "sites": [["Sr", "3a", 0, 0, 0], ["Sr", "3a", 0, 0, 0.1283], ["Sr", "3a", 0, 0, 0.5106], ["Pd", "3a", 0, 0, 0.3143], ["Pd", "3a", 0, 0, 0.815], ["Pd", "9b", 0.1659, 0.8341, 0.3983], ["Pd", "9b", 0.1659, 0.8341, 0.8991], ["Bi", "3a", 0, 0, 0.6395]]}}, "notes_on_the_results": {"notes": ["The relaxed crystal is itself among the listed phases, one from Alexandria.", "No lower state came from starting with parallel spins."]}, "run_times": {"relaxation_and_ground_state": ["The learned potential PET-MAD, first guess at the structure, which DFT may not use (12 atoms): 11 s on 4 vCPUs (Intel Xeon).", "r²SCAN single point, 5 runs (12 atoms): from 21 s (49 k-points, spin-polarised) to 43 s (392 k-points) on 4 vCPUs (Intel Xeon), summing to 2.7 min.", "r²SCAN relaxation (12 atoms, 196 k-points, 5 steps): 21 s on 16 vCPUs (Intel Xeon).", "r²SCAN single point with band energies (12 atoms, 196 k-points, bands at 98 k-points): 11 s on 16 vCPUs (AMD EPYC).", "r²SCAN single point with density of states (12 atoms, 108 k-points, 864-point k-mesh for the density of states): 20 s on 16 vCPUs (Intel Xeon).", "r²SCAN+SOC single point with density of states (12 atoms, 108 k-points, 864-point k-mesh for the density of states): 42 s on 16 vCPUs (AMD EPYC).", "Together these used 37 vCPU-minutes."]}}